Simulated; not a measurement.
{"formula": "YAuS2", "space_group": "P6_3/mmc", "property": "electronic permittivity and Born charges", "method": {"name": "HSE06 perturbation theory, with the ions held, on the structure from r²SCAN+rVV10", "program": "dft", "known_error": "In our tests of HSE06 on 19 crystals without moments, the electronic permittivity was typically 2% from the measured one, and at worst 35% too low."}, "notes": ["The indices and the reflectance, at normal incidence, hold well below the gap and above the vibrations, and the polarisability is by Clausius and Mossotti's relation. A single permittivity is a mean over directions, and the single index and the reflectance follow from the mean electronic permittivity. The principal indices are listed lowest first, and the birefringence is their spread.", "Tensors have x along a and y in the plane of a and b, and a Born tensor is that of the atom at its site's listed position, with a row for each direction of the field.", "The structure's stability wasn't tested in HSE06.", "The values leave out spin–orbit coupling.", "The remaining notes are on the crystal's structure and ground state.", "The gap in r²SCAN+rVV10 is typically 20 to 30% too narrow, by our tests.", "With spin–orbit coupling a gap in r²SCAN+rVV10 is usually too narrow, so it needn't be nearer the real one than the gap without."], "caution": "The crystal's structure or ground state is in some doubt; see the notes after the results.", "values": {"electronic_permittivity": 5.26, "refractive_index": 2.29, "principal_refractive_indices": [2.161, 2.161, 2.536], "birefringence": 0.376, "reflectance_below_the_gap": 0.154, "electronic_polarisability_Å3_per_formula_unit": 14.7, "electronic_permittivity_tensor": [[4.67, 0, 0], [0, 4.67, 0], [0, 0, 6.43]], "born_charges_e": [{"site": "Y", "mean": 3.77, "tensor": [[4.11, 0, 0], [0, 4.11, 0], [0, 0, 3.09]]}, {"site": "Au", "mean": 0.21, "tensor": [[-0.08, 0, 0], [0, -0.08, 0], [0, 0, 0.8]]}, {"site": "S", "mean": -1.99, "tensor": [[-2.02, 0, 0], [0, -2.02, 0], [0, 0, -1.95]]}]}, "structure": {"cell": {"a": 4.061, "c": 14.715}, "sites": [["Y", "2a", 0, 0, 0], ["Au", "2c", "1/3", "2/3", 0.25], ["S", "4f", "1/3", "2/3", 0.0951]], "relaxed_in": "r²SCAN+rVV10", "starting_structure": "a calculated one, made by putting other elements into a structure from the Materials Project or the Crystallography Open Database and relaxing it with the learned potential PET-OMat"}, "ground_state": {"method": "r²SCAN+rVV10", "program": "dft", "energy_above_hull_meV_per_atom": 79, "magnetic_order": "none"}, "notes_on_the_results": {"notes": ["The remaining notes are on the crystal's structure and ground state.", "Another structure of this formula, one built by analogy with a form of YCuS₂, in space group Pnma, lies 38 meV per atom below the crystal."]}, "run_times": {"this_property": ["HSE06 single point (8 atoms, 50 k-points): 12 s on 16 vCPUs (Intel Xeon).", "HSE06 DFPT permittivity and Born charges with their ground state (8 atoms, 50 k-points, further k-points of its own for the field's response): 55 s on 32 vCPUs (AMD EPYC).", "Together these used 33 vCPU-minutes."]}}